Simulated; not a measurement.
{"formula": "La3Au2Zn2Ge4", "space_group": "Immm", "property": "plasma frequency and Fermi velocity", "method": {"name": "r²SCAN", "program": "The DFT code and BoltzTraP2 26.3.1", "known_error": "In our tests on 28 metals, its plasma frequencies missed the measured ones by 13% in the median and were mostly too high, most of all in the magnets Fe and FeSn, at 1.7 and 2.6 times the measured."}, "notes": ["BoltzTraP2 interpolated the bands from 2568 irreducible k-points. The sums over the Fermi surface are at 300 K, without spin–orbit coupling. The plasma frequency is Drude's, unscreened. All electrons are taken to have one mean free path λ, which isn't calculated. Correlations that make electrons heavier are left out."], "structure": {"cell": {"a": 4.284, "b": 4.401, "c": 25.734}, "sites": [["La", "2a", 0, 0, 0], ["La", "4j", 0.5, 0, 0.3528], ["Au", "4j", 0.5, 0, 0.0961], ["Zn", "4i", 0, 0, 0.2504], ["Ge", "4i", 0, 0, 0.4514], ["Ge", "4j", 0.5, 0, 0.1949]], "relaxed_in": "r²SCAN", "starting_structure": "a calculated one from the Open Quantum Materials Database"}, "values": {"plasma_frequency_eV": 2.76, "rms_fermi_velocity_1e5_m_per_s": 4.12, "resistivity_times_mean_free_path_1e-16_ohm_m2": 31.1, "lowest_plasma_frequency_eV": 1.8, "highest_plasma_frequency_eV": 3.25, "resistivity_times_mean_free_path_along_best_axis_1e-16_ohm_m2": 20.8, "resistivity_times_mean_free_path_along_worst_axis_1e-16_ohm_m2": 66.4}, "ground_state": {"method": "r²SCAN", "program": "dft", "energy_above_hull_meV_per_atom": 0, "magnetic_order": "none"}, "notes_on_the_results": {"notes": ["The plasma frequency is 3.25 eV along a, 3.00 along b and 1.80 along c, with a root mean square of 2.76. On their own k-mesh, these sums have 0.38 states per eV and atom at the Fermi level.", "The resistivity times λ is 20.8 × 10⁻¹⁶ Ω m² along a, 30.1 along b and 66.4 along c, with a harmonic mean of 31.1."]}, "run_times": {"this_property": ["r²SCAN single point with band energies, 10 runs (11 atoms, 200 k-points): from 13 s (bands at 75 k-points) to 53 s (bands at 1,284 k-points) on 16 vCPUs (AMD EPYC), summing to 5.3 min.", "BoltzTraP2, band interpolation and Boltzmann transport, 5 runs (11 atoms, 6 bands): from 2 s (75 irreducible k-points) to 37 s (2,568 irreducible k-points) on 4 vCPUs (AMD EPYC), summing to 53 s.", "Together these used 89 vCPU-minutes."]}}